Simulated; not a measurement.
{"formula": "Ta2PtSe7", "space_group": "C2/m", "property": "electric field gradients and quadrupole couplings", "method": {"name": "r²SCAN+rVV10", "program": "dft", "known_error": "In our tests on 74 crystals, 83 quadrupole couplings of various elements lay typically 10% from the measured ones, and within 25% four times in five, though small ones can be far off."}, "notes": ["The gradients are for atoms at rest. Vzz is the tensor's principal value of largest size. A coupling is the size of eQVzz/h, for the isotope's tabulated quadrupole moment Q (Stone, IAEA, INDC(NDS)-0833, 2021). A site's number counts its element's sites in the structure's order.", "Spin–orbit coupling is left out, which can move the gradients at and beside Pt and Ta. In our tests it moved some heavy elements' by next to nothing, and Bi's in Bi₂Se₃ by over half."], "caution": "Some of these results are doubtful; see the notes after them.", "structure": {"cell": {"a": 14.217, "b": 3.547, "c": 18.822, "beta": 109.31}, "sites": [["Pt", "4i", 0.1899, 0, 0.2093], ["Ta", "4i", 0.2688, 0, 0.908], ["Ta", "4i", 0.3478, 0, 0.6016], ["Se", "4i", 0.0272, 0, 0.4187], ["Se", "4i", 0.0694, 0, 0.2934], ["Se", "4i", 0.1421, 0, 0.9891], ["Se", "4i", 0.2336, 0, 0.6955], ["Se", "4i", 0.2982, 0, 0.4475], ["Se", "4i", 0.3499, 0, 0.1706], ["Se", "4i", 0.4218, 0, 0.8717]], "relaxed_in": "r²SCAN+rVV10", "starting_structure": "a calculated one from the Materials Project"}, "values": {"sites": {"Pt": {"Vzz_1e21_V_per_m2": null}, "Ta1": {"Vzz_1e21_V_per_m2": -18.7, "asymmetry": 0.08, "Vzz_axis": "at 40° to its shortest bond (to Se)", "isotope": "181Ta", "quadrupole_coupling_size_MHz": 1434, "highest_NQR_line_MHz": 307}, "Ta2": {"Vzz_1e21_V_per_m2": -4.59, "asymmetry": 0.21, "Vzz_axis": "towards a neighbouring Se", "isotope": "181Ta", "quadrupole_coupling_size_MHz": 352, "highest_NQR_line_MHz": 75.1}, "Se1": {"Vzz_1e21_V_per_m2": 13.9, "asymmetry": 0.04}, "Se2": {"Vzz_1e21_V_per_m2": 39.5, "asymmetry": 0.14}, "Se3": {"Vzz_1e21_V_per_m2": -6.98, "asymmetry": 0.06}, "Se4": {"Vzz_1e21_V_per_m2": -25.4, "asymmetry": 0.08}, "Se5": {"Vzz_1e21_V_per_m2": -8.18, "asymmetry": 0.95}, "Se6": {"Vzz_1e21_V_per_m2": 18.9, "asymmetry": 0.15}, "Se7": {"Vzz_1e21_V_per_m2": -22.6, "asymmetry": 0.07}}}, "ground_state": {"method": "r²SCAN+rVV10", "program": "dft", "energy_above_hull_meV_per_atom": 4, "magnetic_order": "none"}, "notes_on_the_results": {"notes": ["In 10²¹ V/m², Vzz comes out as −3.84 (asymmetry 0.53) at Pt. That isn't given as a value, since it's what is left of large parts that cancel, on which our codes have disagreed.", "By Löwdin's projections, Ta1's d orbitals hold 3.77 electrons, and dxy + dx²−y² − (dxz + dyz)/2 − dz² is −0.16, with z along the axis of Vzz; Ta2's d orbitals hold 3.76 electrons, and dxy + dx²−y² − (dxz + dyz)/2 − dz² is −0.14, with z along the axis of Vzz. These counts move charge from anions to cations, so they compare only between sites with like neighbours, and to about 0.03 electron. A positive imbalance makes Vzz more positive, but uneven p orbitals, which aren't counted, often outweigh it.", "At Se1, Se2, Se3, Se4, Se5, Se6 and Se7, a coarser mesh of k-points may change the gradient by up to a quarter, or by 0.04 × 10²¹ V/m² where it is small.", "Where the asymmetry is near 1, Vzz's sign and axis say little."]}, "run_times": {"this_property": ["r²SCAN+rVV10 single point with electric field gradients, 2 runs (20 atoms): 47 s (216 k-points) and 72 s (441 k-points) on 16 vCPUs (AMD EPYC).", "r²SCAN+rVV10 single point (20 atoms, 216 k-points): 46 s on 16 vCPUs (AMD EPYC).", "Together these used 44 vCPU-minutes."]}}